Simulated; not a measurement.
{"formula": "SrCrN3", "space_group": "Cmcm", "property": "relaxed structure and formation energy", "method": {"name": "r²SCAN", "program": "dft", "known_error": "On magnetic metals in our tests, it missed measured formation enthalpies by 0.08 eV per atom and volumes by 2% on average. Its competing phases and elements may have used any of our builds. Put on one zero, their energies agreed within 0.13 meV per atom in nine of ten, but about one magnetic run in fifty ended in another state."}, "notes": ["A learned potential took the relaxation's first steps, and DFT finished it. No distortion of lower symmetry was looked for, except any that an order of spins or orbitals brings, so the crystal may be unstable against one.", "The hull is built from a list of measured and predicted phases of these elements, in the same method. Most of those were relaxed by a learned potential and then loosely by DFT, which in a few left the potential's cell as it was.", "In our tests the cohesive energies of 22 transition metals missed by 0.4 eV per atom on average, and a compound carries its elements' errors in proportion.", "The states at the Fermi level are averaged over about 0.1 eV.", "A label such as N1 counts that element's sites, in the structure's order.", "The formation energy is relative to fcc Sr (ferromagnetic in r²SCAN, unlike the real metal; the moments lower that metal by about 8 meV per Sr atom), antiferromagnetic bcc Cr and N₂ molecules.", "r²SCAN can give a metal moments that are too large, or that the real one lacks, and can choose the wrong order."], "caution": "Some of these results are doubtful; see the notes after them.", "values": {"formation_energy_eV_per_atom": -0.709, "energy_above_hull_meV_per_atom": 123, "cohesive_energy_eV_per_atom": 4.64, "band_gap_eV": 0.0, "states_at_fermi_level_per_eV_per_atom": 0.08, "unenhanced_sommerfeld_coefficient_mJ_per_K2_per_mol_of_atoms": 0.19, "density_g_per_cm3": 4.33, "volume_Å3_per_atom": 13.94, "magnetic_order": "ferromagnetic", "kind_of_order_is_decided_in_this_method": false, "net_moment_μB_per_formula_unit": 1.01, "dimensions_of_bonding": 3, "is_polar": false, "nearest_neighbours_Å": {"N–N": 1.29, "Cr–N": 1.77, "Sr–N": 2.65}, "neighbours": {"Sr": "10 N (2 at 2.65, 4 at 2.93 and 4 at 2.96 Å) [2 more N at 3.52 Å]", "Cr": "4 N (2 at 1.77 and 2 at 1.81 Å) [CrN₄ tetrahedron, angles 104 to 112°]", "N1": "2 Cr at 1.77 Å (180° apart) and 4 Sr at 2.96 Å", "N2": "1 N at 1.29 Å, 1 Cr at 1.81 Å (N–N–Cr 142°) and 3 Sr (1 at 2.65 and 2 at 2.93 Å)"}, "shortest_distances_of_other_pairs_Å": {"Sr–Cr": 3.35, "Cr–Cr": 3.55}, "lowest_mixture_of_other_formulas": [{"formula": "Sr2CrN3", "space_group": "P-1", "share_of_atoms": 0.6, "formation_energy_eV_per_atom": -1.094}, {"formula": "N2", "space_group": "Pa-3", "share_of_atoms": 0.2, "formation_energy_eV_per_atom": -0.016, "structure_is_from": "the Materials Project"}, {"formula": "CrN", "space_group": "Fm-3m", "share_of_atoms": 0.2, "formation_energy_eV_per_atom": -0.862, "structure_is_from": "the Materials Project"}], "energy_above_that_mixture_meV_per_atom": 123}, "structure": {"cell": {"a": 4.141, "b": 12.067, "c": 5.58}, "sites": [["Sr", "4c", 0, 0.3681, 0.25], ["Cr", "4c", 0, 0.0907, 0.25], ["N", "4a", 0, 0, 0], ["N", "8g", 0.1557, 0.6828, 0.25]], "relaxed_in": "r²SCAN", "before_relaxation": {"source": "a calculated one from the Open Quantum Materials Database", "space_group": "Cmcm", "cell": {"a": 4.161, "b": 11.903, "c": 5.532}, "sites": [["Sr", "4c", 0, 0.3721, 0.25], ["Cr", "4c", 0, 0.0939, 0.25], ["N", "4a", 0, 0, 0], ["N", "8g", 0.1549, 0.6863, 0.25]]}}, "notes_on_the_results": {"notes": ["Through its 10 N, Sr shares edges with 10 Sr and 7 Cr, and corners with 4 Sr. Through its 4 N, Cr shares edges with 7 Sr, and corners with 2 Cr (Cr–N–Cr 180°).", "Another structure of this formula, one built by analogy with a form of SrWN₃, in space group P1, lies 92 meV per atom above the crystal.", "The magnetic order is undecided, since the lowest states are too close to rank with confidence.", "It has no gap, as the valence and conduction bands overlap, by at least 0.33 eV.", "Its bands, in r²SCAN, touch or overlap only slightly, and that functional can close a real gap."]}, "run_times": {"relaxation_and_ground_state": ["The learned potential PET-OMat, first guess at the structure, which DFT may not use (10 atoms): 12 s on 4 vCPUs (AMD EPYC).", "r²SCAN single point, 10 runs (10 atoms): from 7 s (72 k-points, spin-polarised) to 19 s (216 k-points, spin-polarised, light settings) on 4 vCPUs (AMD EPYC), summing to 2.1 min.", "r²SCAN single point, 16 runs (spin-polarised): from 8 s (20 atoms, 120 k-points, light settings) to 88 s (40 atoms, 192 k-points) on 16 vCPUs (AMD EPYC), summing to 4.8 min.", "r²SCAN relaxation, 3 runs (spin-polarised): from 11 s (10 atoms, 270 k-points, 7 steps) to 43 s (40 atoms, 80 k-points, 5 steps) on 16 vCPUs (AMD EPYC), summing to 77 s.", "r²SCAN single point with band energies, 4 runs (10 atoms, 768 k-points, spin-polarised): from 14 s (bands at 11 k-points) to 24 s (bands at 865 k-points) on 16 vCPUs (AMD EPYC), summing to 78 s.", "Together these used 2.1 vCPU-hours."]}}